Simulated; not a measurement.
{"title": "Al (adatom) + Si (top layer) → Al (top layer) + Si (adatom), on Si(001)-2×1, strained by −3.0% in its plane, with its path", "sort": "an adatom's exchange into the top layer", "process": "epitaxy on Si from the vapour, or its doping, pretreatment or contamination", "equation": "Al (adatom) + Si (top layer) → Al (top layer) + Si (adatom)", "surface": "Si(001)-2×1, strained by −3.0% in its plane: rows of dimers, eight to a cell. It is clean. Before the step it holds one adatom, in the lowest place that was found outside the top layer. The displaced atom ends wherever the lowest path that was found leaves it, which needn't be its own lowest place.", "series": [{"series": "an adatom's exchange into the top layer, as the dopant changes (crystal: Si; face: (001)-2×1; cover: none; strain: strained by −3.0% in its plane)", "what_changes": "the dopant", "here": "Al"}, {"series": "an adatom's exchange into the top layer, as the strain changes (dopant: Al; crystal: Si; face: (001)-2×1; cover: none)", "what_changes": "the strain", "here": "strained by −3.0% in its plane"}], "method": {"slab": "The slab has 7 atomic layers, and was built, before its strain, at the bulk's r²SCAN+rVV10 lattice constants. Its lowest two layers are held, as is the underside's ending of H. The top's reconstruction and cover were chosen, and weren't tested against others. For this record DFT relaxed all but the 64 held atoms of the slab's 145 (AlSi₁₁₂H₃₂), in a periodic cell of 14.91 by 14.91 Å at 90° (2.22 nm²) that is 25 Å high.", "dft": "Plane-wave PAW DFT in our DFT code, with a cutoff of 510 eV (around which the plane waves fade out), the single k-point (0.25, 0.25), Gaussian smearing of 0.02 eV and a dipole correction. Structures were converged on r²SCAN+rVV10's own forces, to 0.03 eV/Å unless a doubt says otherwise, by our optimiser, in which a learned potential only chooses the next point. Each energy is then a single point with a search for lower electronic states, magnetic ones included. The values in HSE06-D3(BJ), rev-vdW-DF2 and RPBE are such single points on r²SCAN+rVV10's structures, and not those methods' own minima or saddles. RPBE has no dispersion term, so can put a state that dispersion binds, as it does a large adsorbed molecule, far too high.", "search": "Paths were searched with the potential PET-MAD (PET-MAD-S 1.6, learned from r²SCAN without spin), with D3(BJ) added. It relaxed 45 chains of images to 5 given ends, and found 43 paths, repeats included. 4 of the lowest paths were then tried in DFT. A path, or another reaction altogether, may exist.", "zero_point_terms": "They are harmonic, from the vibrations of 6 atoms at and around the reacting bonds, with all the others held. Each is for r²SCAN+rVV10's own states, and needn't suit a method whose value is between others. ", "warnings": "The optimiser's points go through the program's interface for dynamics, which can warn of a trajectory's energy whenever the search jumps to an unrelated structure. A real change of electronic state at a given structure shows against its single point, and is then listed as a doubt."}, "known_errors": ["This sort of step hasn't been checked against measurements. Where 17 of our saddles' energies from the gas were set against experiments, mostly for small molecules on silicon and metals, r²SCAN+rVV10 was off by 0.38 eV on average (70% of their mean size), and too low in 16. On the same structures the error was 0.30 eV (55%) in rev-vdW-DF2, 0.28 eV (51%) in RPBE.", "In 94 random steps of this kind, a second search with two to four times the tries found a path more than 0.1 eV lower, or one with no barrier, in 6, where barriers averaged 1.0 eV. Six slower ones hadn't ended, and neither search can find a mechanism that wasn't among its routes.", "On our structures, mostly of non-metals, VASP's single points repeated 133 of r²SCAN+rVV10's barriers to 0.008 eV on average (1% of their mean size), and 159 reaction energies to 0.012 eV (1%). A finer k-mesh moved such values by under 0.01 eV on average (under 1%), and by 0.17 eV at most.", "Energies are electronic ones, extrapolated to no smearing, with no zero-point, thermal or entropy terms and no spin–orbit coupling. They hold for this slab and coverage, and the slab's size wasn't varied for this case."], "doubts": ["Some of these results are doubtful; see the notes after them."], "reacting_bonds": {"where_the_product's_search_began": "the Al adatom takes a top Si atom's place, and pushes it out onto the surface"}, "outcome": "No path for this step was found, so the barrier is unknown. One search ended thus: “The search hadn't ended after 509 DFT calculations.” The surface after the step is the product that the potential put first, relaxed by DFT. The lowest product found is another.", "values": [{"quantity": "barrier", "definition": "No path was found.", "eV": null}, {"quantity": "reaction energy", "definition": "The energy of the surface after the step less that of the surface before the step. It's negative where the step releases energy.", "eV": {"r²SCAN+rVV10": 0.27, "HSE06-D3(BJ)": 0.39, "rev-vdW-DF2": 0.34, "RPBE": 0.31}, "agreement": "The slab's 3 methods with dispersion agree on the sign, and span 0.12 eV, or 44% of r²SCAN+rVV10's value. RPBE, without dispersion, has the same sign as r²SCAN+rVV10.", "zero_point_term_to_add_eV": {"r²SCAN+rVV10": 0.0}}, {"quantity": "reaction energy to the lowest product found", "definition": "The same equation's energy, to the lowest product found, which DFT relaxed from a like state that this or another case had reached on the same face. This case's series take this value. In it Si11 is bonded to Si16, Si12 and Si28; Al145 is bonded to Si27, Si23 and Si12.", "eV": {"r²SCAN+rVV10": -0.07, "HSE06-D3(BJ)": 0.0, "rev-vdW-DF2": 0.08, "RPBE": 0.04}, "agreement": "The slab's 3 methods with dispersion disagree on the sign, and span 0.15 eV. RPBE, without dispersion, has the opposite sign to r²SCAN+rVV10."}], "notes": ["HSE06-D3(BJ)'s values are less sure, since the program warned of the surface before the step and the surface after the step (dispersion reference change)."], "states": {"about": "All of these are r²SCAN+rVV10's, unless a key names another method. An atom's number is its place in the cell, and a bonded neighbour is any atom within about 1.3 times the sum of the covalent radii, which at a saddle can be a mere contact. Energies count from the surface before the step, with any arriving gas far away. Bader's charges are left out where their basins were doubtful, and on a slab with covalent bonds between like atoms, where their signs can mislead. Löwdin's are on another scale, and are too positive by the electrons that their orbitals miss, as their mean shows. Atoms' moments are Hirshfeld's. A slab's gap and edges are those of the whole thin slab at its k-points, surface states and underside included, so they aren't the material's own. Those points omit Γ, so they can overstate even the slab's gap, and serve only to compare states. The dipole is the whole cell's, and is positive where its positive end is on top.", "in_order": [{"state": "the surface before the step", "is": "a minimum", "energy_eV": 0.0, "bonded_neighbours_Å": {"Si11": "Si23 2.34, Si27 2.34, Si12 2.48, Al145 2.52", "Al145": "Si10 2.46, Si11 2.52"}, "loewdin_charges_e": {"Si11": -0.04, "Al145": 0.44, "mean of all atoms": 0.04}, "moments_muB": {"cell": 1.0, "Si12": 0.59}, "gap_eV": {"r²SCAN+rVV10": 0.86, "HSE06-D3(BJ)": 1.24}, "band_edges_from_the_vacuum_eV": {"r²SCAN+rVV10": {"highest_filled": -5.25, "lowest_empty": -4.39}, "HSE06-D3(BJ)": {"highest_filled": -5.41, "lowest_empty": -4.17}}, "dipole_e_Å": -0.1}, {"state": "the surface after the step", "is": "a minimum", "energy_eV": 0.27, "bonded_neighbours_Å": {"Si11": "Si10 2.34, Si6 2.38, Si22 2.39", "Al145": "Si12 2.42, Si27 2.42, Si23 2.45"}, "loewdin_charges_e": {"Si11": 0.0, "Al145": 0.3, "mean of all atoms": 0.04}, "moments_muB": {"cell": 1.0, "Si8": 0.45}, "gap_eV": {"r²SCAN+rVV10": 0.41, "HSE06-D3(BJ)": 0.7}, "band_edges_from_the_vacuum_eV": {"r²SCAN+rVV10": {"highest_filled": -5.14, "lowest_empty": -4.73}, "HSE06-D3(BJ)": {"highest_filled": -5.29, "lowest_empty": -4.59}}, "dipole_e_Å": -0.18, "other_bonds_since_the_reactants": "Si6–Si11, Si10–Si11, Si11–Si22, Si12–Al145, Si23–Al145 and Si27–Al145 formed, and Si10–Al145, Si11–Si12, Si11–Si23, Si11–Si27 and Si11–Al145 parted"}]}, "structures": {"about": "Positions in Å of the reacting groups and the atoms that hold them, with the vacuum along +z. The slab is periodic in its plane, so two bonded atoms may be printed a cell apart. The minima and saddles are r²SCAN+rVV10's.", "the surface before the step": "Si6 3.25 3.75 15.47; Si10 3.17 7.46 15.10; Si11 7.92 7.46 15.21; Si12 10.40 7.46 15.23; Si22 3.64 5.49 13.91; Si23 7.52 5.61 13.83; Si27 7.52 9.30 13.83; Al145 5.50 7.46 15.92", "the surface after the step": "Si6 3.05 3.86 15.28; Si10 2.82 7.33 15.19; Si11 4.31 5.73 16.03; Si12 11.08 7.52 15.61; Si22 3.70 5.57 13.73; Si23 7.39 5.67 14.00; Si27 7.51 9.31 13.97; Al145 8.76 7.47 14.94"}, "notes_on_the_results": {"doubts": ["The program warned of the lowest product in HSE06-D3(BJ) (dispersion reference change)."]}, "run_times": ["relaxations with the learned potential PET-MAD and D3(BJ), 5 runs (145 atoms): 59 to 216 s each on 8 vCPUs (AMD EPYC, Intel Xeon).", "r²SCAN+rVV10 relaxation in our DFT code, with the learned potential PET-MAD choosing the steps, 10 runs (145 atoms): 264 to 543 s each on 16 vCPUs (AMD EPYC, Intel Xeon).", "r²SCAN+rVV10 single point in our DFT code, with a search for lower electronic states, 10 runs (145 atoms): 137 to 425 s each on 16 vCPUs (AMD EPYC, Intel Xeon).", "search for the step's paths with the learned potential PET-MAD and D3(BJ), 2 runs (145 atoms): 7,837 to 11,072 s each on 16 vCPUs (AMD EPYC, Intel Xeon).", "r²SCAN+rVV10 search for saddles and their ends in our DFT code, with the learned potential PET-MAD choosing the steps, 2 runs (145 atoms): 30,295 to 54,015 s each on 16 vCPUs (AMD EPYC, Intel Xeon).", "search for the lowest product with the learned potential PET-MAD and D3(BJ) (145 atoms): 57 s on 16 vCPUs (AMD EPYC).", "rev-vdW-DF2 single point in our DFT code, with a search for lower electronic states, 3 runs (145 atoms): 128 to 358 s each on 16 vCPUs (Intel Xeon).", "RPBE single point in our DFT code, with a search for lower electronic states, 3 runs (145 atoms): 62 to 118 s each on 16 vCPUs (AMD EPYC).", "HSE06-D3(BJ) single point in our DFT code, with a search for lower electronic states, 2 runs (145 atoms): 20 to 23 s each on one H100.", "HSE06-D3(BJ) single point in our DFT code, with a search for lower electronic states (145 atoms): 17 s on one H200.", "r²SCAN+rVV10 force constants by finite differences in our DFT code, 2 runs (145 atoms): 741 to 1,383 s each on 16 vCPUs (AMD EPYC)."]}